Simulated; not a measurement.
{"formula": "Dy2Sn2O7", "space_group": "Fd-3m", "property": "band gap", "method": {"name": "HSE06, without phonons or spin–orbit coupling, but for the values that name the coupling", "program": "our DFT code"}, "notes": ["Real 4f levels can lie within the gap, and absorb light below it.", "The remaining notes are on the crystal's structure and ground state.", "Dy is calculated as trivalent, with its 4f electrons held in the core, so their moment and levels are left out. Its PAW file is pslibrary's, regenerated with an added f projector that was set by agreement with VASP.", "The ground state's values with spin–orbit coupling are our DFT code's without it, plus the changes that VASP finds in r²SCAN, since our DFT code can't add it with our PAW files that hold 4f electrons in the core."], "values": {"band_gap_eV": 4.54, "gap_type": "direct", "valence_top_at": "Γ", "conduction_bottom_at": "Γ", "least_direct_gap_eV": 4.54, "band_gap_with_spin_orbit_eV": 4.52, "least_direct_gap_with_spin_orbit_eV": 4.52}, "structure": {"origin_choice": 2, "cell": {"a": 10.385}, "sites": [["Dy", "16c", 0, 0, 0], ["Sn", "16d", 0.5, 0.5, 0.5], ["O", "8a", 0.125, 0.125, 0.125], ["O", "48f", 0.4119, 0.125, 0.125]], "relaxed_in": "r²SCAN", "starting_structure": "a calculated one from the Materials Project"}, "ground_state": {"method": "r²SCAN", "program": "our DFT code", "energy_above_hull_meV_per_atom": 0, "band_gap_eV": 3.6, "band_gap_with_spin_orbit_eV": 3.59, "magnetic_order_without_4f_moments": "none"}, "notes_on_the_results": {"notes": ["The gap with spin–orbit coupling is HSE06's, less the 0.02 eV that the coupling takes from the gap in VASP's r²SCAN on this structure. That is only an estimate. The least direct gap with it is estimated in the same way. The coupling can't be added in our DFT code, since our PAW files with 4f electrons in the core are only scalar-relativistic."], "on_the_method": {"known_error": "In our tests on crystals other than halides to which it gave 4 to 6 eV, HSE06 missed 14 measured band gaps by 0.4 eV on average, nearly always too narrow, and 28 edges of absorption by as much, either way."}}, "run_times": {"this_property": ["Our DFT code, HSE06 single point with band energies (22 atoms, 3×3×3 k-mesh, bands at 3 k-points): 79 s on 16 vCPUs (AMD EPYC)."]}}